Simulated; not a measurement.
{"formula": "Cs2LiInCl6", "space_group": "R-3m", "property": "phonon spectrum", "method": {"name": "harmonic phonons by finite displacements in r²SCAN+rVV10", "program": "The DFT code for the forces and phonopy 4.13 for the interpolation, with our own scripts for the force constants and sums", "known_error": "In our tests of r²SCAN on insulators without moments, the highest optical frequency at Γ, without any longitudinal shift, was typically 1.3% from the measured one (91 crystals) and the entropy at 298 K 1.2% (62), with nine in ten within about 6 and 4%, but one soft polar mode was 30% too low."}, "notes": ["The force constants are from frozen waves at 4 distinct wavevectors, on a superlattice that is at least 14 Å across.", "The LO–TO splitting is from Born charges and ε∞ found by perturbation theory with r²SCAN.", "The sums over the modes are given whether or not the crystal survives to each temperature, and leave out anharmonicity and thermal expansion.", "An instability between the calculated wavevectors could be missed, as could a weak one to a uniform strain.", "The Debye temperature is that of a Debye spectrum with the same mean frequency, and can lie far from the usual one, which rests on the sound waves.", "The dispersion's lines are in the reciprocal axes of the conventional cell, and run from Γ up to the wave that doubles the primitive cell. A point with * is interpolated, which is least sure for the lowest branches, and can make a real mode imaginary. At ζ = 0 the longitudinal modes have their shift for that direction.", "Wavevectors q are in the reciprocal axes of the conventional cell.", "The remaining notes are on the crystal's structure and ground state.", "The gap of a halide in r²SCAN+rVV10 is typically 25 to 35% too narrow, by our tests."], "caution": "The crystal's structure or ground state is in some doubt; see the notes after the results.", "structure": {"cell": {"a": 7.253, "c": 35.947}, "sites": [["Cs", "6c", 0, 0, 0.1261], ["Cs", "6c", 0, 0, 0.2901], ["Li", "6c", 0, 0, 0.4119], ["In", "3a", 0, 0, 0], ["In", "3b", 0, 0, 0.5], ["Cl", "18h", 0.1604, 0.8396, 0.4579], ["Cl", "18h", 0.1639, 0.8361, 0.0405]], "relaxed_in": "r²SCAN+rVV10", "starting_structure": "a measured one from the Crystallography Open Database"}, "values": {"has_imaginary_modes": false, "highest_frequency_cm-1": 318, "optical_frequencies_at_gamma_cm-1": [37, 37, 43, 43, 51, 52, 55, 55, 55, 62, 63, 64, 64, 68, 68, 72, 72, 80, 80, 84, 88, 99, 102, 102, 110, 121, 121, 122, 122, 127, 141, 141, 141, 143, 143, 149, 149, 160, 165, 178, 178, 194, 194, 214, 214, 224, 224, 253, 253, 254, 266, 266, 268, 282, 284, 303, 317], "frequencies_at_zone_boundary_cm-1": {"q = (0, 0, 3/2)": [22, 22, 25, 25, 43, 45, 48, 48, 52, 52, 53, 53, 61, 61, 67, 70, 70, 71, 71, 71, 76, 78, 81, 81, 105, 105, 105, 107, 120, 120, 121, 121, 134, 134, 142, 143, 143, 152, 152, 152, 162, 176, 187, 187, 190, 190, 206, 206, 228, 228, 256, 256, 262, 262, 273, 275, 286, 295, 313, 318], "q = (0, 1/2, 1)": [41, 41, 46, 47, 47, 48, 48, 49, 56, 57, 60, 60, 63, 67, 68, 70, 70, 72, 74, 79, 87, 88, 93, 95, 96, 106, 110, 115, 120, 120, 124, 129, 131, 135, 139, 141, 145, 146, 147, 152, 155, 156, 177, 191, 193, 210, 214, 224, 231, 243, 249, 252, 253, 261, 266, 282, 283, 285, 292, 300], "q = (1/2, 0, 1/2)": [41, 41, 42, 44, 47, 49, 50, 53, 56, 57, 59, 60, 64, 66, 69, 70, 71, 71, 77, 79, 85, 87, 91, 92, 98, 108, 112, 115, 119, 122, 124, 125, 134, 134, 136, 141, 146, 146, 149, 150, 153, 158, 185, 190, 191, 206, 215, 226, 228, 238, 251, 257, 260, 262, 265, 279, 282, 283, 287, 308]}, "dispersion_cm-1": {"(ζ, 0, 0)": {"ζ = 0": [0, 0, 0, 37, 37, 43, 43, 51, 52, 55, 55, 55, 62, 63, 64, 64, 68, 68, 72, 78, 80, 80, 84, 88, 99, 102, 104, 110, 121, 122, 122, 127, 128, 141, 141, 143, 143, 149, 149, 156, 160, 165, 178, 178, 194, 194, 214, 221, 224, 224, 253, 254, 262, 266, 268, 282, 284, 302, 303, 317], "ζ = 3/4*": [28, 31, 38, 40, 48, 50, 50, 50, 53, 55, 56, 56, 60, 65, 67, 67, 72, 73, 73, 75, 77, 84, 85, 87, 102, 106, 107, 111, 120, 122, 123, 125, 133, 134, 140, 141, 144, 146, 151, 151, 158, 164, 186, 187, 189, 205, 207, 217, 228, 234, 251, 257, 262, 263, 272, 278, 284, 290, 297, 310], "ζ = 3/2": [41, 41, 46, 47, 47, 48, 48, 49, 56, 57, 60, 60, 63, 67, 68, 70, 70, 72, 74, 79, 87, 88, 93, 95, 96, 106, 110, 115, 120, 120, 124, 129, 131, 135, 139, 141, 145, 146, 147, 152, 155, 156, 177, 191, 193, 210, 214, 224, 231, 243, 249, 252, 253, 261, 266, 282, 283, 285, 292, 300]}, "(ζ, ζ, 0)": {"ζ = 0": [0, 0, 0, 37, 37, 43, 43, 51, 52, 55, 55, 55, 62, 63, 64, 64, 68, 68, 72, 78, 80, 80, 84, 88, 99, 102, 104, 110, 121, 122, 122, 127, 128, 141, 141, 143, 143, 149, 149, 156, 160, 165, 178, 178, 194, 194, 214, 221, 224, 224, 253, 254, 262, 266, 268, 282, 284, 302, 303, 317], "ζ = 1/3*": [44, 46, 47, 47, 49, 50, 51, 52, 53, 55, 60, 60, 63, 67, 69, 71, 75, 76, 78, 79, 82, 87, 92, 93, 102, 104, 113, 114, 120, 123, 125, 128, 129, 133, 140, 140, 145, 145, 147, 151, 152, 154, 186, 187, 208, 208, 213, 214, 231, 234, 247, 256, 262, 270, 271, 279, 281, 285, 286, 297], "ζ = 1/2": [41, 41, 46, 47, 47, 48, 48, 49, 56, 57, 60, 60, 63, 67, 68, 70, 70, 72, 74, 79, 87, 88, 93, 95, 96, 106, 110, 115, 120, 120, 124, 129, 131, 135, 139, 141, 145, 146, 147, 152, 155, 156, 177, 191, 193, 210, 214, 224, 231, 243, 249, 252, 253, 261, 266, 282, 283, 285, 292, 300]}, "(0, 0, ζ)": {"ζ = 0": [0, 0, 0, 37, 37, 43, 43, 51, 52, 55, 55, 55, 63, 64, 64, 67, 68, 68, 72, 72, 80, 80, 84, 89, 99, 102, 102, 110, 121, 121, 122, 122, 141, 141, 141, 143, 143, 149, 149, 153, 160, 177, 178, 178, 194, 194, 214, 214, 224, 224, 253, 253, 266, 266, 268, 282, 284, 295, 314, 317], "ζ = 3/4*": [12, 12, 25, 33, 33, 46, 46, 51, 51, 54, 54, 54, 62, 62, 65, 68, 69, 69, 71, 71, 81, 81, 81, 84, 101, 103, 103, 109, 121, 121, 121, 121, 137, 137, 141, 143, 143, 150, 150, 152, 161, 176, 182, 182, 193, 193, 210, 210, 227, 227, 254, 254, 264, 264, 269, 279, 285, 295, 313, 318], "ζ = 3/2": [22, 22, 25, 25, 43, 45, 48, 48, 52, 52, 53, 53, 61, 61, 67, 70, 70, 71, 71, 71, 76, 78, 81, 81, 105, 105, 105, 107, 120, 120, 121, 121, 134, 134, 142, 143, 143, 152, 152, 152, 162, 176, 187, 187, 190, 190, 206, 206, 228, 228, 256, 256, 262, 262, 273, 275, 286, 295, 313, 318]}}, "density_of_states": {"bin_width_cm-1": 20, "percent_of_modes": [0, 3, 16, 14, 7, 7, 11, 12, 1, 4, 5, 4, 4, 6, 5, 2]}, "mean_frequency_cm-1": 138, "mean_frequency_by_element_cm-1": {"Cs": 55, "Li": 227, "In": 135, "Cl": 151}, "debye_temperature_of_the_mean_frequency_K": 264, "widest_gap_cm-1": 0, "zero_point_energy_meV_per_atom": 25.6, "vibrational_free_energy_meV_per_atom": {"50 K": 24, "100 K": 18, "200 K": -7, "298 K": -44, "600 K": -199, "1000 K": -465}, "vibrational_entropy_J_per_K_mol_atoms": {"50 K": 6.9, "100 K": 16.8, "200 K": 31.0, "298 K": 40.3, "600 K": 57.3, "1000 K": 70.0}, "isochoric_heat_capacity_J_per_K_mol_atoms": {"50 K": 10.7, "100 K": 17.9, "200 K": 22.5, "298 K": 23.8, "600 K": 24.6, "1000 K": 24.8}, "isochoric_specific_heat_at_298_K_J_per_g_K": 0.396, "mean_on_site_force_constant_N_per_m": {"Cs": 27, "Li": 22, "In": 174, "Cl": 58}, "rms_displacement_along_one_axis_at_298_K_Å": {"Cs": 0.151, "Li": 0.178, "In": 0.112, "Cl": 0.146}, "rms_displacement_along_one_axis_at_0_K_Å": {"Cs": 0.05, "Li": 0.108, "In": 0.041, "Cl": 0.064}, "rms_displacement_by_axis_at_298_K_Å": {"Cs": {"c": 0.159, "perpendicular to c": 0.146}, "Li": {"c": 0.155, "perpendicular to c": 0.188}, "In": {"c": 0.107, "perpendicular to c": 0.115}, "Cl": {"c": 0.147, "perpendicular to c": 0.146}}}, "measured": ["Measured: highest zone-centre phonon 321 cm⁻¹ (powder, Raman)."], "ground_state": {"method": "r²SCAN+rVV10", "program": "dft", "energy_above_hull_meV_per_atom": 0, "magnetic_order": "none"}, "notes_on_the_results": {"notes": ["The optical frequencies at Γ are without the shift of the longitudinal modes, which takes none above the highest.", "The zone's boundary is listed only where a wave doubles the cell. The softest mode there has 46% of its kinetic energy on Cs, 35% on Cl and 17% on In, and moves the atoms mostly perpendicular to c.", "The spectrum has no gap wider than 6 cm⁻¹.", "The remaining notes are on the crystal's structure and ground state.", "Learned potentials relaxed some other structures of this formula and put them higher, and DFT didn't calculate them, so one may still be lower."]}, "run_times": {"this_property": ["r²SCAN+rVV10 single point (20 atoms, 32 k-points): 22 s on 4 vCPUs (AMD EPYC).", "r²SCAN+rVV10 single point, 64 runs: from 8 s (20 atoms, 32 k-points) to 23 s (40 atoms, 16 k-points) on 16 vCPUs (AMD EPYC), summing to 17 min.", "r²SCAN DFPT permittivity and Born charges with their ground state (20 atoms, 25 k-points, further k-points of its own for the field's response): 14 s on 16 vCPUs (AMD EPYC).", "phonopy, phonon spectrum and thermal properties from given force constants (20 atoms): 4 s on 4 vCPUs (AMD EPYC).", "phonopy, phonon density of states from given force constants (20 atoms): 3 s on 4 vCPUs (AMD EPYC).", "phonopy, phonon dispersion from given force constants (20 atoms): 2 s on 4 vCPUs (AMD EPYC).", "Together these used 4.8 vCPU-hours."]}}